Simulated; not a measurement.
{"formula": "YPd4Au8", "space_group": "I4/mmm", "property": "Mössbauer parameters", "of": {"nucleus": "197Au"}, "method": {"name": "r²SCAN", "program": "dft", "known_error": "Those of linear gold(I) were 11 to 38% too small, and those of square-planar gold(III) up to 1.9 mm/s off, most of all where the measured one is near zero."}, "notes": ["Spin–orbit coupling is left out, which can move the gradients at and beside Au. In our tests it moved some heavy elements' by next to nothing, and Bi's in Bi₂Se₃ by over half."], "values": {"sites": {"Au1": {"isomer_shift_mm_per_s": null, "quadrupole_splitting_mm_per_s": 2.26, "Vzz_1e21_V_per_m2": 19.7, "asymmetry": 0.7, "Vzz_axis": "at right angles to c (along its bonds to Au and Y)"}, "Au2": {"isomer_shift_mm_per_s": null, "quadrupole_splitting_mm_per_s": -2.26, "Vzz_1e21_V_per_m2": -21.1, "asymmetry": 0.26, "Vzz_axis": "at right angles to c"}}}, "structure": {"cell": {"a": 9.162, "c": 5.613}, "sites": [["Y", "2a", 0, 0, 0], ["Pd", "8f", 0.25, 0.25, 0.25], ["Au", "8i", 0.3322, 0, 0], ["Au", "8j", 0.2823, 0.5, 0]], "relaxed_in": "r²SCAN", "starting_structure": "a calculated one from the Alexandria database"}, "ground_state": {"method": "r²SCAN", "program": "dft", "energy_above_hull_meV_per_atom": 53, "magnetic_order": "none"}, "notes_on_the_results": {"notes": ["The parameters are for atoms at rest. Velocities are for the γ ray of 77.3 keV. The splitting has the sign of eQVzz, for the ground level's tabulated quadrupole moment Q of +547 mb (Stone, IAEA, INDC(NDS)-0833, 2021). A site's number counts its element's sites in the structure's order.", "At Au1 the isomer shift comes out as +1.33 mm/s.", "At Au2 the isomer shift comes out as +1.37 mm/s.", "By Löwdin's projections in the DFT code, Au1's d orbitals hold 9.75 electrons, and dxy + dx²−y² − (dxz + dyz)/2 − dz² is +0.02, with z along the axis of Vzz; Au2's d orbitals hold 9.73 electrons, and dxy + dx²−y² − (dxz + dyz)/2 − dz² is +0.03, with z along the axis of Vzz. These counts move charge from anions to cations, so they compare only between sites with like neighbours, and to about 0.03 electron. A positive imbalance makes Vzz more positive, but uneven p orbitals, which aren't counted, often outweigh it.", "The isomer shift is against a source in Pt, from the density at the nucleus by a straight line that is fitted to the measured shifts of 12 sites. It misses those by nearly a fifth of their range, so the shift isn't given as a value."]}, "run_times": {"this_property": ["r²SCAN single point with electric field gradients (13 atoms, 864 k-points): 1.7 min on 4 vCPUs (Intel Xeon).", "r²SCAN single point with electric field gradients on a coarser k-mesh as a check (13 atoms, 384 k-points): 56 s on 4 vCPUs (Intel Xeon).", "r²SCAN single point (13 atoms, 384 k-points): 61 s on 4 vCPUs (Intel Xeon).", "Together these used 15 vCPU-minutes."]}}